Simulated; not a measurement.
{"formula": "Al5C3N", "space_group": "P6_3/mmc", "property": "band gap", "method": {"name": "HSE06, without phonons or spin–orbit coupling, but for the values that name the coupling", "program": "dft", "known_error": "In our tests on 150 semiconductors to which it gave 1 to 4 eV, HSE06 missed the measured gap by 0.3 eV on average, and was up to about 1 eV too narrow in ionic ones."}, "notes": ["The remaining notes are on the crystal's structure and ground state.", "A measured crystal that otherwise matches it is reported with a distortion to a lower symmetry, which the calculated one lacks."], "values": {"band_gap_eV": 2.31, "gap_type": "indirect", "valence_top_at": "Γ", "conduction_bottom_at": "M", "least_direct_gap_eV": 3.08, "least_direct_gap_at": "M", "band_gap_with_spin_orbit_eV": 2.31}, "measured": ["Measured on Al5C3N (alloy, P63/mmc): band gap 2.2 eV."], "structure": {"cell": {"a": 3.328, "c": 20.805}, "sites": [["Al", "2c", "1/3", "2/3", 0.25], ["Al", "4e", 0, 0, 0.1541], ["Al", "4f", "1/3", "2/3", 0.0479], ["C", "2a", 0, 0, 0], ["C", "4f", "1/3", "2/3", 0.1401], ["N", "2b", 0, 0, 0.25]], "relaxed_in": "r²SCAN", "starting_structure": "a calculated one from the Alexandria database"}, "ground_state": {"method": "r²SCAN", "program": "dft", "energy_above_hull_meV_per_atom": 47, "band_gap_eV": 1.84, "magnetic_order": "none"}, "notes_on_the_results": {"notes": ["Spin–orbit coupling doesn't change the gap in r²SCAN on this structure, and so is taken not to change HSE06's."]}, "run_times": {"this_property": ["HSE06 single point with band energies (18 atoms, 98 k-points, bands at 2 k-points): 19 s on 16 vCPUs (AMD EPYC).", "r²SCAN+SOC single point with band energies (18 atoms, 98 k-points, with a search for the band edges over many further k-points): 8 s on 16 vCPUs (AMD EPYC).", "Together these used 7.2 vCPU-minutes.", "Of these, the runs added for a study of the band edges with spin–orbit coupling (methods run: r²SCAN+SOC) used 2.1 vCPU-minutes.", "A calculation may also rest on runs that weren't added for it."]}}